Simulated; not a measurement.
{"formula": "Fr2LiMoI6", "space_group": "Fm-3m", "property": "band gap", "method": {"name": "HSE06, without phonons or spin–orbit coupling", "program": "dft", "known_error": "In our one test on a magnet of a 4d or 5d metal HSE06's gap was about 2 eV wider than the measured one, and in 44 magnetic insulators of 3d metals it missed by 0.7 eV on average."}, "notes": ["Whether the gap is direct is judged in the zone of the magnetic cell, which is twice as large as the crystal's primitive cell and folds its bands.", "Spin–orbit coupling, which is left out, may narrow this gap.", "In our tests on 207 iodides, it took 0.2 eV off the gap in the median, and up to 0.5.", "An atomic sphere holds only a third to three quarters of a 4d or 5d ion's spin.", "The remaining notes are on the crystal's structure and ground state.", "Nearly all the compounds of Fr from which the hull is built are copies of like elements' compounds, so a missing competing phase is likelier than usual.", "r²SCAN+U+rVV10 can choose the wrong magnetic order, or give one to a crystal that really has none."], "caution": "The crystal's structure or ground state is in some doubt; see the notes after the results.", "values": {"band_gap_eV": 2.43, "gap_type": "direct", "least_direct_gap_eV": 2.43, "band_gap_with_spin_orbit_eV": null, "sizes_of_the_largest_moments_within_atomic_spheres_μB": {"Mo": 2.43}}, "structure": {"cell": {"a": 11.637}, "sites": [["Fr", "8c", 0.25, 0.25, 0.25], ["Li", "4a", 0, 0, 0], ["Mo", "4b", 0.5, 0.5, 0.5], ["I", "24e", 0.256, 0, 0]], "relaxed_in": "r²SCAN+U+rVV10 (U = 2.7 eV on Mo)", "starting_structure": "a guess, made by putting other elements into another crystal's structure, with its cell estimated from like compounds, by learned potentials and a fit to DFT's volumes"}, "ground_state": {"method": "r²SCAN+U+rVV10", "program": "dft", "energy_above_hull_meV_per_atom": 22, "band_gap_eV": 1.83, "band_gap_with_spin_orbit_eV": 1.64, "magnetic_order": "antiferromagnetic"}, "notes_on_the_results": {"notes": ["HSE06 with spin–orbit coupling isn't set up here for magnets. The change that the coupling makes in r²SCAN+U+rVV10 would leave a gap of 2.25 eV, but what it does to this partly filled shell there needn't hold in HSE06.", "The remaining notes are on the crystal's structure and ground state.", "The ground state's band edges weren't searched for again with spin–orbit coupling, so its gap with that may be too wide.", "The gap in r²SCAN+U+rVV10 may be too narrow, but a U on Mo or W can also open a gap in a crystal that is really a metal."]}, "run_times": {"this_property": ["HSE06 single point (20 atoms, 4 k-points, spin-polarised): 17 s on 32 vCPUs (Intel Xeon)."]}}